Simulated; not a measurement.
{"formula": "Li2Pb3Br8", "space_group": "C2/m", "property": "refractive index and optical absorption", "method": {"name": "r²SCAN+rVV10 by independent particles, moved to HSE06's gap, without excitons, local fields, phonons or spin–orbit coupling", "program": "dft", "known_error": "In our tests on 54 crystals with direct gaps over 1.2 eV, it missed the refractive index measured below the gap by 3% on average, while Abbe numbers were about a quarter too high, and absorption near the edge was often only half the measured."}, "notes": ["If p, d or f levels of Pb form a band edge, spin–orbit coupling mixes them, which can brighten a weak or forbidden transition, though not one that parity forbids, and can shrink the spread between polarisations.", "The onsets share the error of HSE06's gap. In our tests on ten halides of Tl or Pb, HSE06 without spin–orbit coupling missed the measured gap by 0.3 eV on average, either way.", "In our tests on five halides of Tl or Pb, HSE06's gap with the coupling was 0.4 to 1.0 eV narrower than the measured one.", "Coordinates of k are in the reciprocal axes of the conventional cell.", "The remaining notes are on the crystal's structure and ground state.", "Without spin–orbit coupling, the gap in r²SCAN+rVV10 of a halide of Tl or Pb is typically about 10% too narrow.", "With spin–orbit coupling a gap in r²SCAN+rVV10 is usually too narrow, so it needn't be nearer the real one than the gap without."], "caution": "Some of these results are doubtful; see the notes after them.", "values": {"refractive_index_at_long_wavelengths": 2.05, "electronic_permittivity": 4.22, "refractive_index_at_589_nm": 2.14, "refractive_index_at_589_nm_by_polarisation": {"at 31° from a": 2.11, "along b": 2.15, "at 10° from c": 2.15}, "birefringence_at_long_wavelengths": 0.035, "birefringence_at_589_nm": 0.039, "abbe_number": 17, "onset_of_direct_absorption_at_1_per_μm_eV": 4.05, "onset_above_band_gap_eV": 0.31, "onset_of_direct_absorption_at_10_per_μm_eV": 4.5, "direct_absorption_at_589_nm_per_μm": 0, "efficiency_of_an_ideal_solar_cell_0.5_μm_thick_by_direct_absorption_percent": 0.0}, "structure": {"cell": {"a": 13.804, "b": 8.755, "c": 7.46, "beta": 111.16}, "sites": [["Li", "4i", 0.336, 0, 0.8851], ["Pb", "2a", 0, 0, 0], ["Pb", "4h", 0, 0.2645, 0.5], ["Br", "4i", 0.1323, 0, 0.7496], ["Br", "4i", 0.3656, 0, 0.2431], ["Br", "8j", 0.1297, 0.2516, 0.2511]], "relaxed_in": "r²SCAN+rVV10", "starting_structure": "a calculated one from the Alexandria database"}, "ground_state": {"method": "r²SCAN+rVV10", "program": "dft", "energy_above_hull_meV_per_atom": 52, "magnetic_order": "none"}, "notes_on_the_results": {"notes": ["Every transition is moved up by 0.48 eV, which makes the least direct gap 3.74 eV, as in HSE06. That is also its band gap.", "The transition across r²SCAN+rVV10's least direct gap, at the zone-boundary point k = (1, 0, 0), is forbidden or nearly so: its Kane energy 2|p|²/m is under 0.01 eV. The first transition at that point whose mean Kane energy is 1 eV or more lies 1.16 eV higher.", "Direct absorption that is under 1 per μm, but can still matter in a thick piece, begins at the least direct gap of 3.74 eV.", "Some polarisation reaches 1 per μm at 3.91 eV, and at 4.28 eV all of them do, a spread of 0.37 eV. The first polarisation lies nearly perpendicular to the bc plane and the last at 4° from c, 79° apart.", "Up to 11 eV, the mean ε₂, smoothed by 0.1 eV, has peaks of 10 at 5.8 eV and 1.9 at 8.5 eV.", "Spin–orbit coupling, which is left out, narrows the least direct gap by 0.52 eV, and may move the onsets by as much."]}, "run_times": {"this_property": ["HSE06 single point with band energies (13 atoms, 18 k-points, bands at 5 k-points): 11 s on 16 vCPUs (AMD EPYC 9R45).", "r²SCAN+rVV10 single point with independent-particle optics (13 atoms, 48 k-points, 12-point k-mesh for the optics, 125 bands, k·p interpolation between the k-points): 1.9 min on 4 vCPUs (Intel Xeon).", "r²SCAN+rVV10 single point with independent-particle optics (13 atoms, 48 k-points, 1 k-point for the optics, 30 empty bands): 43 s on 4 vCPUs (Intel Xeon).", "Together these used 14 vCPU-minutes."]}}